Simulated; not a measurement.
{"formula": "SrLaMnFeO6", "space_group": "Cm", "property": "effective masses", "method": {"name": "r²SCAN+U without spin–orbit coupling or phonons, as the bare bands' conductivity masses, averaged over each edge's carriers at 300 K", "program": "The DFT code and BoltzTraP2 26.3.1", "known_error": "We have no test on magnets, whose masses depend strongly on the functional and the U."}, "notes": ["A carrier's mass is the harmonic mean over directions.", "The distance to the next band is the least at one k-point, among the states within 0.1 eV of the edge.", "A density-of-states mass is that of one band with both spins which would hold as many carriers.", "The moments are held in their order, which a real crystal may have lost at 300 K. Another order, even of nearly the same energy, can halve or double a heavy mass.", "These masses can depend strongly on the U, and with the same U two codes differed by a quarter in one of our tests. Real carriers in such a crystal may hop as small polarons, which are left out.", "Coordinates of k are in the reciprocal axes of the conventional cell.", "The remaining notes are on the crystal's structure and ground state.", "In our tests on oxides, the gap in r²SCAN with a U missed measured ones by 0.5 eV on average, and was about as often too wide as too narrow.", "r²SCAN+U can choose the wrong magnetic order, or give one to a crystal that really has none."], "values": {"electron_mass_mₑ": 1.0, "electron_masses_by_direction_mₑ": {"along b": 0.91, "at 4° from c": 1.0, "at 4° from the normal to the bc plane": 1.2}, "electron_density_of_states_mass_mₑ": 1.0, "effective_density_of_conduction_states_at_300_K_per_cm3": 2.5e+19, "conduction_bottom_at": "zone-boundary point k = (1, 0, 0)", "distance_to_the_next_conduction_band_of_its_spin_eV": 1.47, "distance_to_the_conduction_bottom_of_the_other_spin_eV": 0.17, "hole_mass_mₑ": 0.76, "hole_masses_by_direction_mₑ": {"along b": 0.61, "at 3° from c": 0.63, "at 3° from the normal to the bc plane": 1.4}, "hole_density_of_states_mass_mₑ": 1.7, "effective_density_of_valence_states_at_300_K_per_cm3": 5.5e+19, "valence_top_at": "zone-boundary point k = (1, 0, −0.5)", "distance_to_the_next_valence_band_of_its_spin_eV": 0.0, "distance_to_the_valence_top_of_the_other_spin_eV": 0.44}, "structure": {"cell": {"a": 9.467, "b": 5.462, "c": 5.504, "beta": 125.46}, "sites": [["Sr", "2a", 0, 0, 0], ["La", "2a", 0.4995, 0, 0.4949], ["Mn", "2a", 0.75, 0, 0.2492], ["Fe", "2a", 0.2496, 0, 0.7485], ["O", "2a", 0.5048, 0, 0.9472], ["O", "2a", 0.9948, 0, 0.5382], ["O", "4b", 0.2233, 0.2583, 0.4708], ["O", "4b", 0.2763, 0.2508, 0.0348]], "relaxed_in": "r²SCAN+U (U = 1.7 eV on Mn and 2.5 eV on Fe)", "starting_structure": "a calculated one from the Materials Project"}, "ground_state": {"method": "r²SCAN+U", "program": "dft", "energy_above_hull_meV_per_atom": 0, "magnetic_order": "ferromagnetic"}, "notes_on_the_results": {"notes": ["The remaining notes are on the crystal's structure and ground state.", "The crystal's relaxation began in space group Pc with 20 atoms in the primitive cell, and ended within 0.03 Å of the higher symmetry of space group Cm."]}, "run_times": {"this_property": ["r²SCAN+U single point with band energies, 5 runs (10 atoms, 7×7×7 k-mesh, spin-polarised): from 28 s (bands at 121 k-points) to 53 s (bands at 320 k-points) on 16 vCPUs (AMD EPYC), summing to 3.2 min.", "BoltzTraP2, band interpolation and Boltzmann transport (10 atoms, 7 bands, 641 irreducible k-points): 10 s on 4 vCPUs (Intel Xeon).", "Together these used 52 vCPU-minutes."]}}